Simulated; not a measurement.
{"formula": "CoAl2", "space_group": "P4/mmm", "property": "Bader charges", "method": {"name": "r²SCAN, with Bader's analysis of the density", "program": "our DFT code", "known_error": "In our tests on over 100 crystals, our DFT code's and VASP's mean charges of an element differed by 0.01 e in the median, and by about 0.3 e at most, in perchlorates, where our DFT code's match a calculation with all the electrons."}, "notes": ["A Bader charge is not an oxidation state: in a salt it's usually smaller, and in an alloy it also counts how the atoms share the space.", "Our own script averages the atoms' charges, and gives any maximum of the density on a bond between two like atoms of a non-metal or metalloid to those atoms.", "Electrons between the atoms, as in an electride, count as an atom's unless the density has a maximum there.", "The remaining notes are on the crystal's structure and ground state.", "r²SCAN puts the magnetic metals Cr, Fe and Co too low in energy beside many of their compounds, so one that has been made can seem unstable, most of all where that element is among its competing phases."], "caution": "The crystal's structure or ground state is in some doubt; see the notes after the results.", "values": {"mean_charges_e": {"Co": -3.32, "Al": 1.66}, "mean_basin_volumes_Å3": {"Co": 26.6, "Al": 8.6}}, "structure": {"cell": {"a": 4.086, "c": 2.627}, "sites": [["Co", "1a", 0, 0, 0], ["Al", "2e", 0, 0.5, 0.5]], "relaxed_in": "r²SCAN", "starting_structure": "a calculated one from the Alexandria database"}, "ground_state": {"method": "r²SCAN", "program": "our DFT code", "energy_above_hull_meV_per_atom": 79, "magnetic_order": "none"}, "notes_on_the_results": {"notes": ["The remaining notes are on the crystal's structure and ground state.", "The crystal's relaxation began in space group I4/mcm with 6 atoms in the primitive cell, and ended within 0.03 Å of the higher symmetry of space group P4/mmm.", "Another structure of this formula, one from Alexandria in space group Fd-3m, lies 34 meV per atom below the crystal."]}, "run_times": {"this_property": ["Our DFT code, r²SCAN single point with Bader charges (3 atoms, 4,608 k-points): 12 s on 4 vCPUs (Intel Xeon)."]}}